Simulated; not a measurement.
{"formula": "C32H22As2N4O2", "space_group": "P-1", "property": "Bader charges", "method": {"name": "r²SCAN+rVV10, with Bader's analysis of the density", "program": "our DFT code", "known_error": "In our tests on over 100 crystals, our DFT code's and VASP's mean charges of an element differed by 0.01 e in the median, and by about 0.3 e at most, in perchlorates, where our DFT code's match a calculation with all the electrons."}, "notes": ["Sites are numbered by element in the order of the structure's list, and are given only where an element's atoms differ by 0.05 e or more.", "A Bader charge is not an oxidation state: in a salt it's usually smaller, and in an alloy it also counts how the atoms share the space.", "Our own script averages the atoms' charges, and gives any maximum of the density on a bond between two like atoms of a non-metal or metalloid to those atoms.", "The remaining notes are on the crystal's structure and ground state.", "In a crystal of molecules, the gap in r²SCAN+rVV10 was typically 35 to 45% narrower than by G₀W₀ in our tests."], "structure": {"cell": {"a": 8.23, "b": 8.873, "c": 9.774, "alpha": 70.56, "beta": 72.34, "gamma": 73.68}, "sites": [["C", "2i", 0.0295, 0.3292, 0.1511], ["C", "2i", 0.0988, 0.2741, 0.2756], ["C", "2i", 0.1072, 0.0743, 0.1144], ["C", "2i", 0.1693, 0.1083, 0.3238], ["C", "2i", 0.1749, 0.0056, 0.2409], ["C", "2i", 0.1977, 0.1841, 0.5317], ["C", "2i", 0.2232, 0.0589, 0.4656], ["C", "2i", 0.2345, 0.1475, 0.6698], ["C", "2i", 0.2745, 0.6162, 0.1438], ["C", "2i", 0.2902, 0.5132, 0.284], ["C", "2i", 0.2884, 0.9007, 0.5414], ["C", "2i", 0.3229, 0.8768, 0.6787], ["C", "2i", 0.4038, 0.7051, 0.0593], ["C", "2i", 0.4335, 0.4964, 0.3391], ["C", "2i", 0.4348, 0.4194, 0.7481], ["C", "2i", 0.4512, 0.3136, 0.8873], ["H", "2i", 0.0336, 0.5438, 0.8847], ["H", "2i", 0.113, -0.0016, 0.0451], ["H", "2i", 0.1618, 0.6324, 0.1006], ["H", "2i", 0.2098, 0.2421, 0.7248], ["H", "2i", 0.229, 0.8759, 0.272], ["H", "2i", 0.3088, 0.7976, 0.4976], ["H", "2i", 0.3207, 0.4375, 0.7064], ["H", "2i", 0.3718, 0.7544, 0.7416], ["H", "2i", 0.3515, 0.2439, 0.9536], ["H", "2i", 0.3891, 0.7922, 0.9532], ["H", "2i", 0.442, 0.4176, 0.4496], ["As", "2i", 0.1105, 0.3947, 0.4072], ["O", "2i", 0.1005, 0.4983, 0.5714], ["N", "2i", 0.0335, 0.232, 0.0701], ["N", "2i", 0.2969, -0.0046, 0.7431]], "relaxed_in": "r²SCAN+rVV10", "starting_structure": "a measured one from the Crystallography Open Database"}, "values": {"mean_charges_e": {"C": 0.05, "H": 0.08, "As": 2.01, "O": -1.19, "N": -1.28}, "charges_of_unlike_sites_e": {"C1": 0.56, "C2": -0.35, "C3": 0.56, "C4": -0.03, "C5": -0.03, "C6": -0.37, "C7": -0.02, "C8": 0.58, "C9": -0.04, "C10": -0.38, "C11": -0.02, "C12": 0.57, "C13": -0.04, "C14": -0.04, "C15": -0.06, "C16": -0.04}, "mean_basin_volumes_Å3": {"C": 11.2, "H": 6.4, "As": 10.1, "O": 16.4, "N": 16.9}}, "ground_state": {"method": "r²SCAN+rVV10", "program": "our DFT code", "energy_above_hull_meV_per_atom": 271, "magnetic_order": "none"}, "notes_on_the_results": {"notes": ["The remaining notes are on the crystal's structure and ground state.", "Its volume ends 5% smaller than in the measured structure from which it began. The calculation leaves out thermal and zero-point expansion."]}, "run_times": {"this_property": ["Our DFT code, r²SCAN+rVV10 single point with Bader charges (62 atoms, 80 k-points): 36 s on 16 vCPUs (AMD EPYC)."]}}